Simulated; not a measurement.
{"formula": "BaSrPd2As2", "space_group": "P-3m1", "property": "Bader charges", "method": {"name": "r²SCAN+rVV10, with Bader's analysis of the density", "program": "our DFT code", "known_error": "In our tests on over 100 crystals, our DFT code's and VASP's mean charges of an element differed by 0.01 e in the median, and by about 0.3 e at most, in perchlorates, where our DFT code's match a calculation with all the electrons."}, "notes": ["A Bader charge is not an oxidation state: in a salt it's usually smaller, and in an alloy it also counts how the atoms share the space.", "Our own script averages the atoms' charges, and gives any maximum of the density on a bond between two like atoms of a non-metal or metalloid to those atoms.", "Electrons between the atoms, as in an electride, count as an atom's unless the density has a maximum there."], "values": {"mean_charges_e": {"Ba": 1.31, "Sr": 1.44, "Pd": -0.56, "As": -0.81}, "mean_basin_volumes_Å3": {"Ba": 26.4, "Sr": 18.9, "Pd": 24.1, "As": 26.9}}, "structure": {"cell": {"a": 4.306, "c": 9.174}, "sites": [["Ba", "1a", 0, 0, 0], ["Sr", "1b", 0, 0, 0.5], ["Pd", "2d", "1/3", "2/3", 0.2615], ["As", "2d", "1/3", "2/3", 0.7404]], "relaxed_in": "r²SCAN+rVV10", "starting_structure": "a calculated one from the Alexandria database"}, "ground_state": {"method": "r²SCAN+rVV10", "program": "our DFT code", "energy_above_hull_meV_per_atom": 4, "magnetic_order": "none"}, "run_times": {"this_property": ["Our DFT code, r²SCAN+rVV10 single point with Bader charges (6 atoms, 882 k-points): 21 s on 4 vCPUs (AMD EPYC)."]}}